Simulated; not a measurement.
{"series": "AlN with 6 Ga on cation sites and 6 X on cation sites, in a cell of 48 formula units, stress-free", "what_changes": "the element X", "about": "These values are gathered from the members' own records, and the series may have further members that aren't given here. A pair of members is compared in the methods that have both. The methods disagree on it if two put it in opposite orders, each by more than any stated margin, and it's otherwise too close to tell if one is within that margin. Signs are counted likewise. A percentage is null where the mean size is within the margin. Agreement between methods doesn't show that they're right.", "quantities": [{"quantity": "the rock salt phase's energy over the wurtzite phase's, in meV per formula unit", "methods_and_checks": ["DFT, from structures that the learned potential PET-MAD proposed. Each semilocal functional has its own relaxations, and any other method is a single point on those of r²SCAN+rVV10. Rock salt's cations are always quasi-random. The nearest checks against measurements follow, for r²SCAN+rVV10. The dopant's share past which rock salt is lower than wurtzite, against where it first appears in films: 33% off on 4 values (mark 25%). This missed our marks. It's 49% against 35 to 40% in AlScN, 37% against 58% in ZnMgO, and 19% against 30% in AlCrN."], "members": [{"member": "Y", "r²SCAN+rVV10": 391.2, "r²SCAN": 434.3, "PBEsol": 298.9, "LDA": 293.6, "HSE06": 393.4}, {"member": "La", "note": "Its own record lists a doubt. In r²SCAN, the rock salt phase distorted past our own limit of 0.40 Å rms.", "r²SCAN+rVV10": 494.2, "PBEsol": 405.5, "LDA": 408.0, "HSE06": 498.5}, {"member": "Lu", "r²SCAN+rVV10": 363.1, "r²SCAN": 408.6, "PBEsol": 278.1, "LDA": 269.6, "HSE06": 372.1}, {"member": "Gd", "r²SCAN+rVV10": 443.0, "r²SCAN": 485.7, "PBEsol": 346.5, "LDA": 343.5, "HSE06": 448.1}], "agreement": {"margin": 2.0, "all methods": {"on_each_member's_sign": {"agree": 4, "disagree": 0}, "on_each_pair's_order": {"agree": 6, "disagree": 0}}, "PBEsol against r²SCAN+rVV10": {"on_each_member's_sign": {"agree": 4, "disagree": 0}, "on_each_pair's_order": {"agree": 6, "disagree": 0}, "mean_difference": -90.6, "mean_absolute_difference_as_percent_of_the_mean_size": 21.4, "mean_absolute_difference_in_changes_between_members_as_percent_of_their_mean_size": 8.6}, "LDA against r²SCAN+rVV10": {"on_each_member's_sign": {"agree": 4, "disagree": 0}, "on_each_pair's_order": {"agree": 6, "disagree": 0}, "mean_difference": -94.2, "mean_absolute_difference_as_percent_of_the_mean_size": 22.3, "mean_absolute_difference_in_changes_between_members_as_percent_of_their_mean_size": 9.9}, "HSE06 against r²SCAN+rVV10": {"on_each_member's_sign": {"agree": 4, "disagree": 0}, "on_each_pair's_order": {"agree": 6, "disagree": 0}, "mean_difference": 5.15, "mean_absolute_difference_as_percent_of_the_mean_size": 1.2, "mean_absolute_difference_in_changes_between_members_as_percent_of_their_mean_size": 4.8}, "r²SCAN against r²SCAN+rVV10": {"on_each_member's_sign": {"agree": 3, "disagree": 0}, "on_each_pair's_order": {"agree": 3, "disagree": 0}, "mean_difference": 43.8, "mean_absolute_difference_as_percent_of_the_mean_size": 11.0, "mean_absolute_difference_in_changes_between_members_as_percent_of_their_mean_size": 3.5}}}, {"quantity": "the wurtzite phase's gap, in eV", "methods_and_checks": ["DFT, from structures that the learned potential PET-MAD proposed. Each semilocal functional has its own relaxations, and any other method is a single point on those of r²SCAN+rVV10. The gap counts a defect's level. The nearest checks against measurements follow. The HSE06 gap, against AlScN, AlBN, AlYN and ZnMgO films: 12% off on 13 values (mark 10%); the changes are 39% off; 7 of 8 go the right way. This missed our marks."], "members": [{"member": "Y", "r²SCAN+rVV10": 3.65, "r²SCAN": 3.66, "PBEsol": 3.05, "LDA": 3.25, "HSE06": 4.45}, {"member": "La", "r²SCAN+rVV10": 2.79, "r²SCAN": 2.8, "PBEsol": 2.25, "LDA": 2.36, "HSE06": 3.61}, {"member": "Lu", "r²SCAN+rVV10": 3.89, "r²SCAN": 3.9, "PBEsol": 3.27, "LDA": 3.51, "HSE06": 4.69}, {"member": "Gd", "r²SCAN+rVV10": 3.52, "r²SCAN": 3.54, "PBEsol": 2.93, "LDA": 3.13, "HSE06": 4.3}], "agreement": {"margin": 0.03, "all methods": {"on_each_member's_sign": {"agree": 4, "disagree": 0}, "on_each_pair's_order": {"agree": 6, "disagree": 0}}, "r²SCAN against r²SCAN+rVV10": {"on_each_member's_sign": {"agree": 4, "disagree": 0}, "on_each_pair's_order": {"agree": 6, "disagree": 0}, "mean_difference": 0.0125, "mean_absolute_difference_as_percent_of_the_mean_size": 0.4, "mean_absolute_difference_in_changes_between_members_as_percent_of_their_mean_size": 0.9}, "PBEsol against r²SCAN+rVV10": {"on_each_member's_sign": {"agree": 4, "disagree": 0}, "on_each_pair's_order": {"agree": 6, "disagree": 0}, "mean_difference": -0.588, "mean_absolute_difference_as_percent_of_the_mean_size": 17.0, "mean_absolute_difference_in_changes_between_members_as_percent_of_their_mean_size": 7.3}, "LDA against r²SCAN+rVV10": {"on_each_member's_sign": {"agree": 4, "disagree": 0}, "on_each_pair's_order": {"agree": 6, "disagree": 0}, "mean_difference": -0.4, "mean_absolute_difference_as_percent_of_the_mean_size": 11.6, "mean_absolute_difference_in_changes_between_members_as_percent_of_their_mean_size": 4.7}, "HSE06 against r²SCAN+rVV10": {"on_each_member's_sign": {"agree": 4, "disagree": 0}, "on_each_pair's_order": {"agree": 6, "disagree": 0}, "mean_difference": 0.8, "mean_absolute_difference_as_percent_of_the_mean_size": 23.1, "mean_absolute_difference_in_changes_between_members_as_percent_of_their_mean_size": 3.5}}}, {"quantity": "the barrier to uniform reversal by the layered hexagonal structure, in meV per formula unit", "methods_and_checks": ["DFT, from structures that the learned potential PET-MAD proposed. Each semilocal functional has its own relaxations, and any other method is a single point on those of r²SCAN+rVV10. A barrier is its top over the starting state, so it leaves out the larger climb from any lower structure on the way. Barriers have no measured values. The nearest checks against measurements follow, for r²SCAN+rVV10. The steepest slope of a uniform reversal's energy against its polarisation, in stress-free cells, against alloy films' coercive fields: 4.0 times as large on 9 values (mark 50%). This missed our marks. In clamped AlScN it's 6 times. Films switch by nuclei and moving walls. That slope's relative changes, against those of coercive fields: the changes are 39% off; 12 of 14 go the right way. This met our marks."], "members": [{"member": "Y", "r²SCAN+rVV10": 243.8, "r²SCAN": 253.1, "PBEsol": 203.5, "LDA": 204.7, "HSE06": 239.9}, {"member": "La", "r²SCAN+rVV10": 309.0, "r²SCAN": 314.5, "PBEsol": 264.6, "LDA": 271.2, "HSE06": 303.7}, {"member": "Lu", "r²SCAN+rVV10": 229.4, "r²SCAN": 239.9, "PBEsol": 193.3, "LDA": 193.1, "HSE06": 230.2}, {"member": "Gd", "r²SCAN+rVV10": 266.3, "r²SCAN": 275.2, "PBEsol": 224.2, "LDA": 226.5, "HSE06": 263.4}], "agreement": {"margin": 2.0, "all methods": {"on_each_member's_sign": {"agree": 4, "disagree": 0}, "on_each_pair's_order": {"agree": 6, "disagree": 0}}, "r²SCAN against r²SCAN+rVV10": {"on_each_member's_sign": {"agree": 4, "disagree": 0}, "on_each_pair's_order": {"agree": 6, "disagree": 0}, "mean_difference": 8.55, "mean_absolute_difference_as_percent_of_the_mean_size": 3.3, "mean_absolute_difference_in_changes_between_members_as_percent_of_their_mean_size": 5.9}, "PBEsol against r²SCAN+rVV10": {"on_each_member's_sign": {"agree": 4, "disagree": 0}, "on_each_pair's_order": {"agree": 6, "disagree": 0}, "mean_difference": -40.7, "mean_absolute_difference_as_percent_of_the_mean_size": 15.5, "mean_absolute_difference_in_changes_between_members_as_percent_of_their_mean_size": 10.2}, "LDA against r²SCAN+rVV10": {"on_each_member's_sign": {"agree": 4, "disagree": 0}, "on_each_pair's_order": {"agree": 6, "disagree": 0}, "mean_difference": -38.3, "mean_absolute_difference_as_percent_of_the_mean_size": 14.6, "mean_absolute_difference_in_changes_between_members_as_percent_of_their_mean_size": 4.5}, "HSE06 against r²SCAN+rVV10": {"on_each_member's_sign": {"agree": 4, "disagree": 0}, "on_each_pair's_order": {"agree": 6, "disagree": 0}, "mean_difference": -2.83, "mean_absolute_difference_as_percent_of_the_mean_size": 1.2, "mean_absolute_difference_in_changes_between_members_as_percent_of_their_mean_size": 7.4}}}, {"quantity": "the barrier on the lowest free path found, in meV per formula unit", "methods_and_checks": ["DFT, from structures that the learned potential PET-MAD proposed. Each semilocal functional has its own relaxations, and any other method is a single point on those of r²SCAN+rVV10. A barrier is its top over the starting state, so it leaves out the larger climb from any lower structure on the way. On a free path the rows of atoms needn't reverse in step, so its barrier depends on the cell's size. The main method is r²SCAN+rVV10. The other methods have only the saddle that is highest in the main one. Barriers have no measured values. The nearest checks against measurements follow, for r²SCAN+rVV10. The steepest slope of a uniform reversal's energy against its polarisation, in stress-free cells, against alloy films' coercive fields: 4.0 times as large on 9 values (mark 50%). This missed our marks. In clamped AlScN it's 6 times. Films switch by nuclei and moving walls. That slope's relative changes, against those of coercive fields: the changes are 39% off; 12 of 14 go the right way. This met our marks."], "members": [{"member": "Y", "r²SCAN+rVV10": 70.4, "r²SCAN": 65.9, "PBEsol": 70.2, "LDA": 74.1, "HSE06": 65.4}, {"member": "La", "r²SCAN+rVV10": 48.3, "r²SCAN": 44.3, "PBEsol": 49.3, "LDA": 52.2, "HSE06": 44.5}, {"member": "Lu", "r²SCAN+rVV10": 79.9, "r²SCAN": 75.4, "PBEsol": 78.0, "LDA": 82.3, "HSE06": 73.6}, {"member": "Gd", "r²SCAN+rVV10": 69.1, "r²SCAN": 64.1, "PBEsol": 69.0, "LDA": 73.3, "HSE06": 62.7}], "agreement": {"margin": 2.0, "all methods": {"on_each_member's_sign": {"agree": 4, "disagree": 0}, "on_each_pair's_order": {"agree": 5, "disagree": 0, "too_close_to_tell": 1}}, "r²SCAN against r²SCAN+rVV10": {"on_each_member's_sign": {"agree": 4, "disagree": 0}, "on_each_pair's_order": {"agree": 5, "disagree": 0, "too_close_to_tell": 1}, "mean_difference": -4.5, "mean_absolute_difference_as_percent_of_the_mean_size": 6.7, "mean_absolute_difference_in_changes_between_members_as_percent_of_their_mean_size": 3.1}, "PBEsol against r²SCAN+rVV10": {"on_each_member's_sign": {"agree": 4, "disagree": 0}, "on_each_pair's_order": {"agree": 5, "disagree": 0, "too_close_to_tell": 1}, "mean_difference": -0.3, "mean_absolute_difference_as_percent_of_the_mean_size": 1.2, "mean_absolute_difference_in_changes_between_members_as_percent_of_their_mean_size": 9.2}, "LDA against r²SCAN+rVV10": {"on_each_member's_sign": {"agree": 4, "disagree": 0}, "on_each_pair's_order": {"agree": 5, "disagree": 0, "too_close_to_tell": 1}, "mean_difference": 3.55, "mean_absolute_difference_as_percent_of_the_mean_size": 5.3, "mean_absolute_difference_in_changes_between_members_as_percent_of_their_mean_size": 5.8}, "HSE06 against r²SCAN+rVV10": {"on_each_member's_sign": {"agree": 4, "disagree": 0}, "on_each_pair's_order": {"agree": 5, "disagree": 0, "too_close_to_tell": 1}, "mean_difference": -5.38, "mean_absolute_difference_as_percent_of_the_mean_size": 8.0, "mean_absolute_difference_in_changes_between_members_as_percent_of_their_mean_size": 9.5}}}, {"quantity": "the polarisation that reverses by the layered hexagonal structure, in μC/cm²", "methods_and_checks": ["DFT, from structures that the learned potential PET-MAD proposed. Each semilocal functional has its own relaxations, and any other method is a single point on those of r²SCAN+rVV10. The nearest checks against measurements follow, for r²SCAN+rVV10. The polarisation, against the remanent one of AlScN, AlBN, AlYN, AlGdN, GaScN and ZnMgO films: 7% off on 15 values (mark 10%); the changes are 37% off; 6 of 6 go the right way. This met our marks."], "members": [{"member": "Y", "r²SCAN+rVV10": 125.0, "r²SCAN": 124.8, "PBEsol": 124.1, "LDA": 126.1}, {"member": "La", "r²SCAN+rVV10": 125.4, "r²SCAN": 125.0, "PBEsol": 124.5, "LDA": 126.6}, {"member": "Lu", "r²SCAN+rVV10": 126.5, "r²SCAN": 126.3, "PBEsol": 125.7, "LDA": 127.8}, {"member": "Gd", "r²SCAN+rVV10": 125.6, "r²SCAN": 125.3, "PBEsol": 124.7, "LDA": 126.7}], "agreement": {"margin": 0.3, "all methods": {"on_each_member's_sign": {"agree": 4, "disagree": 0}, "on_each_pair's_order": {"agree": 4, "disagree": 0, "too_close_to_tell": 2}}, "r²SCAN against r²SCAN+rVV10": {"on_each_member's_sign": {"agree": 4, "disagree": 0}, "on_each_pair's_order": {"agree": 4, "disagree": 0, "too_close_to_tell": 2}, "mean_difference": -0.275, "mean_absolute_difference_as_percent_of_the_mean_size": 0.2, "mean_absolute_difference_in_changes_between_members_as_percent_of_their_mean_size": 14.9}, "PBEsol against r²SCAN+rVV10": {"on_each_member's_sign": {"agree": 4, "disagree": 0}, "on_each_pair's_order": {"agree": 5, "disagree": 0, "too_close_to_tell": 1}, "mean_difference": -0.875, "mean_absolute_difference_as_percent_of_the_mean_size": 0.7, "mean_absolute_difference_in_changes_between_members_as_percent_of_their_mean_size": 6.4}, "LDA against r²SCAN+rVV10": {"on_each_member's_sign": {"agree": 4, "disagree": 0}, "on_each_pair's_order": {"agree": 5, "disagree": 0, "too_close_to_tell": 1}, "mean_difference": 1.17, "mean_absolute_difference_as_percent_of_the_mean_size": 0.9, "mean_absolute_difference_in_changes_between_members_as_percent_of_their_mean_size": 14.9}}}]}